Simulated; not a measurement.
{"material": "amorphous GeO₂", "defect": "La in place of Ge", "method": "These results are calculated by density functional theory, in the hybrid HSE06 unless a key names another functional. The film is modelled by 6 periodic cells, with no surface, which were chosen from 11 for a low energy and a wide gap. First the learned potential PET-MAD-S 1.6 quenched them from the melt at about 60 K/ps, with springs to keep hot anions from pairing. r²SCAN then aged each by keeping whichever of over 100 local disturbances lowered it, and r²SCAN+rVV10 relaxed it to zero stress. Plain r²SCAN then relaxed its atoms once more. Each site is a random Ge atom of a cell. The film only relaxes about the defect, and isn't melted or annealed with it, so an impurity that was there during growth may be bonded otherwise. Our plane-wave PAW DFT code relaxed each charge at fixed volume and spin, first in r²SCAN (500 eV) from distorted starts and from the neighbouring charges' structures, and then in HSE06 (450 eV) from the best of those, at the k-point (¼, ¼, ¼), with Γ too for the band edges. Spin–orbit coupling and zero-point motion are left out. Charged cells have Kumagai and Oba's correction, and vertical levels that of Gake et al., both in our own code, with the film's dielectric constants from perturbation theory in r²SCAN, at Γ in one to three of its cells.", "known_error": "In our tests, mostly on vacancies, H and main-group guests in oxides and nitrides, a site's thermodynamic level in HSE06 moved by 0.05 eV in VASP at the same structures (root mean square), by 0.2 in a cell four times as large, and by 0.2 with 60% more starts, which moved a mean of six sites by 0.1. Most hardly moved, and a few by 1 eV or more. Those starts moved HSE06's vertical levels by 0.4 eV, and formation energies in both HSE06 and r²SCAN by 0.2, apart from two sites in Si₃N₄. Where we compared them, HSE06's gaps of such cells lay from about 1.5 eV under measured ones (SiO₂ and AlN) to about 1 over (Nb₂O₅), so whether a level near an edge is in a real film's gap isn't settled.", "check_against_measurements": "In HSE06, eleven vertical levels in amorphous oxides were 0.9 eV from measured absorption, photoemission and detrapping energies (root mean square), which misses our bar of 0.6, though an absorption also has the attraction that these leave out. The error in a change was 1.2 eV, against 2.1 for predicting none. HSE06's thermodynamic levels in two silicate glasses failed against redox potentials in melts: under 80% of pairs were in order, and changes were worse than predicting none. A melt compensates each charge and these cells don't, and the errors follow the defect's charge, by about 1 eV for each unit.", "definitions": "A level is the Fermi level at which two relaxed charges are equal in energy, whatever barrier lies between them. A vertical level keeps the atoms of its first charge, and has no attraction between electron and hole. Each method's edges are its own highest filled and lowest empty levels of the same cell with nothing added. They can be tail states, and they and the film's own traps can lie on the miscoordinated atoms that a fast quench leaves. U is the level at which a charge gains an electron less that at which it loses one. It is given only at sites where every carrier is on or beside the defect, and the spin on the La changes in both steps with no bond between anions made or broken, so its mean needn't be the difference of the mean levels. A carrier counts as spread if under about half of it lies in a sphere of 15 atoms' volume. So small a cell can't hold a shallow, hydrogen-like state. A state with no unpaired electron is spin-restricted. Each method has its own state of each charge, which is the lowest that it found, except that one with a spread carrier has to be 0.7 eV lower to count, and one with a carrier trapped elsewhere 0.5 eV. Charges that weren't tried can be lower, as the film itself can trap further carriers. A bond is any contact within 0.45 Å of the covalent radii's sum that no third atom bridges at over 80°. Formation energies have the Fermi level at the method's own valence edge, and exchange atoms with double hcp La and Ge. They leave out what the glass itself gained, where undoing the defect shows a gain. If the La held all the change, its formal valence would be the charge plus 4.", "charges_tried": ["0", "−1"], "sites": 6, "levels": [{"charges": "0/−1", "above_valence_edge_in_hse06_ev": {"mean": 2.33, "standard_deviation": 0.26, "sites": 6}, "below_conduction_edge_in_hse06_ev": {"mean": 2.9, "standard_deviation": 0.26, "sites": 6}, "above_valence_edge_by_site_in_hse06_ev": [2.53, 2.17, 2.5, 1.96, 2.17, 2.63], "above_valence_edge_where_all_carriers_are_on_or_beside_the_defect_in_hse06_ev": {"mean": 2.26, "standard_deviation": 0.24, "sites": 5}, "above_valence_edge_in_r2scan_ev": {"mean": 1.54, "standard_deviation": 0.25, "sites": 6}, "notes_on_hse06": ["At 5 of the 6 sites the spin changes on the atoms beside the La, and hardly on the La itself.", "At 1 of the 6 sites a carrier lies mainly on the film's atoms beyond the defect's first neighbours at charge 0, in a trap that the film has anyway or that the defect made."]}], "vertical_levels": [{"from_charge": "0", "to_charge": "−1", "above_valence_edge_in_hse06_ev": {"mean": 4.47, "standard_deviation": 0.45, "sites": 5}, "below_conduction_edge_in_hse06_ev": {"mean": 0.77, "standard_deviation": 0.47, "sites": 5}, "above_valence_edge_by_site_in_hse06_ev": [4.62, 4.33, 5.19, 4.15, 4.07, null], "notes_on_hse06": ["At 1 of the 6 sites it lies within the conduction band.", "At 1 of the 6 sites there is no value, as a carrier lay away from the defect, the orbital nearest the gap wasn't the defect's, the changed state wasn't found on it, or a calculation failed. The mean leaves such sites out."]}, {"from_charge": "−1", "to_charge": "0", "above_valence_edge_in_hse06_ev": {"mean": 0.8, "standard_deviation": 0.28, "sites": 6}, "below_conduction_edge_in_hse06_ev": {"mean": 4.43, "standard_deviation": 0.27, "sites": 6}, "above_valence_edge_by_site_in_hse06_ev": [1.05, 0.61, 1.18, 0.53, 0.89, 0.52]}], "states_in_hse06": [{"charge": "0", "sites_by_where_its_carriers_lie": {"on or beside the defect": 5, "some trapped elsewhere in the film": 1}, "sites_where_it_is_the_lowest_of_the_charges_tried_somewhere_in_the_gap": 6, "sites_by_unpaired_electrons": {"1": 6}, "sites_by_element_with_most_spin": {"O": 6}, "the_guests_spin_and_bonds_are_of": "the 5 of these sites with no carrier elsewhere", "spin_on_the_added_La_where_the_state_has_unpaired_electrons": {"mean": -0.01, "standard_deviation": 0.0, "sites": 5}, "bonds_of_the_added_La": {"O": {"mean_number": 6.6, "mean_length_angstrom": 2.53}}, "formation_energy_in_r2scan_ev": {"mean": -2.71, "standard_deviation": 0.34, "sites": 6}}, {"charge": "−1", "sites_where_it_is_the_lowest_of_the_charges_tried_somewhere_in_the_gap": 6, "sites_by_unpaired_electrons": {"0": 6}, "bonds_of_the_added_La": {"O": {"mean_number": 5.8, "mean_length_angstrom": 2.5}}, "formation_energy_in_r2scan_ev": {"mean": -1.17, "standard_deviation": 0.26, "sites": 6}}], "film": {"cells": 6, "atoms_in_a_cell": {"Ge": 36, "O": 72}, "atoms_of_all_its_cells_by_number_of_bonds_in_r2scan": {"Ge": {"4": 215, "5": 1}, "O": {"2": 431, "3": 1}}, "density_in_r2scan_rvv10_g_per_cm3": 3.62, "static_dielectric_constant_in_r2scan": 5.36, "electronic_dielectric_constant_in_r2scan": 2.6, "gap_in_hse06_ev": 5.22, "gap_in_r2scan_ev": 3.94, "cells_found_to_trap_one_hole_stably_with_nothing_added_in_hse06": "6 of 6", "level_of_that_hole_above_valence_edge_in_hse06_ev": {"mean": 0.5, "standard_deviation": 0.11, "sites": 6}, "cells_found_to_trap_one_electron_stably_with_nothing_added_in_hse06": "1 of 6"}, "run_times": ["a batch of r²SCAN relaxations in our DFT code, 54 runs (108 atoms): 17 to 1,150 s each on 16 vCPUs (AMD EPYC).", "a batch of r²SCAN single points in our DFT code, 6 runs (108 atoms): 11 to 20 s each on 16 vCPUs (AMD EPYC).", "a batch of HSE06 relaxations in our DFT code, 25 runs (108 atoms): 128 to 2,859 s each on 16 vCPUs (AMD EPYC, Intel Xeon).", "a batch of HSE06 single points in our DFT code, 12 runs (108 atoms): 38 to 677 s each on 16 vCPUs (AMD EPYC)."]}